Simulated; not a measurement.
{"formula": "C12H14O2", "space_group": "P-1", "property": "spin–orbit splittings at the band edges", "method": {"name": "r²SCAN with spin–orbit coupling", "program": "dft", "known_error": "In our tests on 11 semiconductors with no atom heavier than tellurium, r²SCAN's split-off energies were typically 5% under the measured ones (in Carrier and Wei, arXiv:cond-mat/0403409), while its gaps are usually too narrow, and its spin splittings have had only one test against measurement (Sakano et al., arXiv:1205.3005)."}, "notes": ["The bands, and so the gap, were made self-consistent with spin–orbit coupling, with no atom moved.", "The crystal has an inversion, which with time reversal keeps every level twofold, so no band's spins are split.", "Coordinates of k are in the reciprocal axes of the conventional cell.", "The remaining notes are on the crystal's structure and ground state.", "In a crystal of molecules, the gap in r²SCAN+rVV10 was typically 35 to 45% narrower than by G₀W₀ in our tests."], "structure": {"cell": {"a": 6.466, "b": 7.049, "c": 10.5, "alpha": 78.08, "beta": 73.97, "gamma": 82.55}, "sites": [["C", "2i", 0.0151, 0.047, 0.2567], ["C", "2i", 0.0155, 0.298, 0.8884], ["C", "2i", 0.0727, 0.2978, 0.7366], ["C", "2i", 0.0693, 0.8316, 0.2936], ["C", "2i", 0.1596, 0.7639, 0.4246], ["C", "2i", 0.2233, 0.6413, 0.0561], ["C", "2i", 0.2949, 0.9319, 0.417], ["C", "2i", 0.3158, 0.8042, 0.2201], ["C", "2i", 0.328, 0.6421, 0.3377], ["C", "2i", 0.3642, 0.9889, 0.2622], ["C", "2i", 0.3705, 0.7809, 0.0754], ["C", "2i", 0.4175, 0.4622, 0.3541], ["H", "2i", 0.0496, 0.4467, 0.6837], ["H", "2i", 0.0548, 0.1524, 0.9419], ["H", "2i", 0.1153, 0.3966, 0.9082], ["H", "2i", 0.0553, 0.7029, 0.5212], ["H", "2i", 0.2062, 0.0544, 0.462], ["H", "2i", 0.2425, 0.249, 0.6998], ["H", "2i", 0.2548, 0.6392, 0.9487], ["H", "2i", 0.2595, 0.4936, 0.1067], ["H", "2i", 0.345, 0.9236, 0.014], ["H", "2i", 0.4301, 0.8809, 0.4614], ["H", "2i", 0.5207, 0.0473, 0.2176], ["H", "2i", 0.3828, 0.3704, 0.4528], ["H", "2i", 0.4708, 0.5981, 0.728], ["H", "2i", 0.4591, 0.2679, 0.96], ["O", "2i", 0.1558, 0.8654, 0.7506], ["O", "2i", 0.1997, 0.1373, 0.2262]], "relaxed_in": "r²SCAN+rVV10", "starting_structure": "a measured one from the Crystallography Open Database"}, "values": {"r²SCAN_gap_without_the_coupling_eV": 4.64, "r²SCAN_gap_with_the_coupling_eV": 4.64, "valence_top_at": "zone-boundary point k = (0.5, 0.5, 0)", "conduction_bottom_at": "near k = (0.37, 0, −0.25)", "valence_spin_splitting_meV": 0, "valence_spin_splitting_coefficient_α_eV_Å": 0, "conduction_spin_splitting_meV": 0, "conduction_spin_splitting_coefficient_α_eV_Å": 0}, "ground_state": {"method": "r²SCAN+rVV10", "program": "dft", "energy_above_hull_meV_per_atom": 198, "magnetic_order": "none"}, "notes_on_the_results": {"notes": ["Without the coupling, neither edge is a threefold level that lies clear of the other bands, so no split-off energy is given.", "The remaining notes are on the crystal's structure and ground state.", "Its volume ends 8% smaller than in the measured structure from which it began. The calculation leaves out thermal and zero-point expansion."]}, "run_times": {"this_property": ["r²SCAN single point, 2 runs (56 atoms): 8 s (24 k-points) and 21 s (90 k-points) on 16 vCPUs (Intel Xeon).", "r²SCAN single point with band energies, 3 runs (56 atoms, 24 k-points): from 7 s (bands at 38 k-points) to 34 s (bands at 114 k-points) on 16 vCPUs, summing to 58 s.", "r²SCAN+SOC single point with band energies (56 atoms, 24 k-points, with a search for the band edges over many further k-points): 26 s on 16 vCPUs (Intel Xeon).", "Together these used 30 vCPU-minutes."]}}